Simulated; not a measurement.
{"formula": "Ba2GeO2S2", "space_group": "P2_1/m", "property": "Seebeck coefficient against doping and temperature", "of": {"carriers": "electrons"}, "method": {"name": "Boltzmann equation at a constant relaxation time, on r²SCAN's bands with spin–orbit coupling", "program": "The DFT code and BoltzTraP2 26.3.1", "known_error": "In our only tests with gaps over 1 eV in r²SCAN, on three oxides and TiCoSb, whose gaps reach 2.2 eV, it fell short of all 14 measured coefficients, typically by a third."}, "notes": ["BoltzTraP2 interpolated the bands from 376 k-points that symmetry leaves distinct, and misses further points near the edges by about 1 meV.", "Each mass is that of one parabolic band with as many electrons and the same conductivity or Seebeck coefficient.", "The values without an axis are for grains of all orientations side by side. In so low a symmetry the axes are the conductivity's principal ones, which are found anew at each doping and temperature.", "While one sign of carrier conducts, the coefficient depends on how the relaxation time changes with energy, and not on its length. The second set of values has scattering in proportion to the density of states, which in doped crystals missed measurements by more, nearly always falling short, and sometimes had the wrong sign.", "Doping only moves the Fermi level in the static crystal's bands, which is crude at 10²¹ per cm³. Phonon drag and polarons are left out, and whether the crystal can be so doped or so heated isn't calculated.", "The remaining notes are on the crystal's structure and ground state.", "The gap in r²SCAN is typically 20 to 30% too narrow, by our tests."], "caution": "Some of these results are doubtful; see the notes after them.", "structure": {"cell": {"a": 6.651, "b": 6.207, "c": 8.037, "beta": 107.91}, "sites": [["Ba", "2e", 0.1878, 0.25, 0.0347], ["Ba", "2e", 0.2089, 0.25, 0.5516], ["Ge", "2e", 0.7728, 0.25, 0.1984], ["O", "4f", 0.0546, 0.5249, 0.7537], ["S", "2e", 0.5955, 0.25, 0.3875], ["S", "2e", 0.6207, 0.25, 0.914]], "relaxed_in": "r²SCAN", "starting_structure": "a calculated one from the Open Quantum Materials Database"}, "values": {"net_doping_per_cm3": [1e+18, 1e+19, 1e+20, 1e+21], "seebeck_coefficient_microvolt_per_K": {"300 K": [-446, -253, -93, -34], "600 K": [-541, -345, -164, -65], "900 K": [-604, -407, -220, -93]}, "seebeck_coefficient_with_scattering_by_density_of_states_microvolt_per_K": {"300 K": [-395, -206, -60, -10], "600 K": [-484, -289, -112, -15], "900 K": [-536, -339, -152, -27]}, "seebeck_coefficient_by_axis_microvolt_per_K": {"best conducting": {"300 K": [-448, -254, -96, -40], "600 K": [-546, -350, -170, -75], "900 K": [-614, -417, -231, -106]}, "second": {"300 K": [-447, -254, -94, -16], "600 K": [-539, -343, -161, -38], "900 K": [-594, -396, -206, -60]}, "third": {"300 K": [-441, -247, -86, -31], "600 K": [-528, -331, -149, -53], "900 K": [-583, -386, -198, -71]}}, "conductivity_over_relaxation_time_1e18_per_ohm_m_s": {"300 K": [0.045, 0.45, 4.3, 35], "600 K": [0.043, 0.43, 4.2, 35], "900 K": [0.041, 0.41, 4.0, 34]}, "conductivity_over_relaxation_time_by_axis_1e18_per_ohm_m_s": {"best conducting": {"300 K": [0.076, 0.76, 7.4, 71], "600 K": [0.074, 0.74, 7.3, 71], "900 K": [0.073, 0.73, 7.3, 70]}, "second": {"300 K": [0.036, 0.36, 3.5, 23], "600 K": [0.035, 0.35, 3.3, 22], "900 K": [0.032, 0.32, 3.1, 20]}, "third": {"300 K": [0.023, 0.23, 2.1, 12], "600 K": [0.02, 0.2, 1.9, 11], "900 K": [0.018, 0.18, 1.7, 11]}}, "fermi_level_above_the_conduction_band_bottom_eV": {"300 K": [-0.07, 0.0, 0.1, 0.41], "600 K": [-0.19, -0.07, 0.08, 0.4], "900 K": [-0.34, -0.16, 0.04, 0.38]}, "conductivity_mass_in_electron_masses": {"300 K": [0.63, 0.63, 0.65, 0.8], "600 K": [0.65, 0.65, 0.67, 0.81], "900 K": [0.69, 0.69, 0.7, 0.84]}, "seebeck_mass_in_electron_masses": {"300 K": [0.69, 0.7, 0.72, 1.1], "600 K": [0.72, 0.73, 0.75, 1.1], "900 K": [0.79, 0.79, 0.82, 1.1]}, "highest_power_factor_over_relaxation_time_1e10_W_per_m_K2_s": {"300 K": 4.1, "600 K": 15, "900 K": 29}, "doping_at_that_power_factor_per_cm3": {"300 K": 9e+20, "600 K": 1e+21, "900 K": 1e+21}, "seebeck_coefficient_at_that_power_factor_microvolt_per_K": {"300 K": -35, "600 K": -65, "900 K": -93}, "with_a_coefficient_of_at_least_100_microvolt_per_K": {"highest_power_factor_over_relaxation_time_1e10_W_per_m_K2_s": {"300 K": 3.9, "600 K": 12, "900 K": 29}, "doping_at_that_power_factor_per_cm3": {"300 K": 5e+19, "600 K": 3e+20, "900 K": 8e+20}, "seebeck_coefficient_at_that_power_factor_microvolt_per_K": {"300 K": -129, "600 K": -102, "900 K": -101}}, "gap_of_these_bands_eV": 3.3}, "ground_state": {"method": "r²SCAN", "program": "dft", "energy_above_hull_meV_per_atom": 16, "magnetic_order": "none"}, "notes_on_the_results": {"notes": ["The bands have a gap of 3.30 eV, against a gap of 3.30 eV without spin–orbit coupling.", "Within 0.3 eV of their bottom, the conduction bands have minima at the zone-boundary point k = (0.5, 0, 0) (one valley). Here k is in the reciprocal axes of the conventional cell. Valleys with a barrier of under 15 meV between them count as one.", "The highest power factor is sought among the dopings of 10¹⁷ to 10²¹ per cm³ that give the coefficient the carriers' own sign, and leave the Fermi level within 0.5 eV of the gap. At 600 and 900 K it is still rising at one of those limits. At 300, 600 and 900 K its coefficient is under 100 μV/K in size, so the carriers' own conduction of heat would leave a poor thermoelectric."]}, "run_times": {"this_property": ["r²SCAN+SOC single point with band energies, 3 runs (14 atoms, 30 k-points): from 17 s (bands at 40 k-points) to 55 s (bands at 155 k-points) on 16 vCPUs (AMD EPYC), summing to 2.0 min.", "BoltzTraP2, band interpolation and Boltzmann transport (14 atoms, 12 bands, 376 irreducible k-points): 6 s on 4 vCPUs (AMD EPYC).", "BoltzTraP2, band interpolation and search for valleys (14 atoms, 12 bands, 376 irreducible k-points): 3 s on 4 vCPUs (AMD EPYC).", "Together these used 33 vCPU-minutes."]}}